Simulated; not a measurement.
{"formula": "CaFe4Sb12", "space_group": "Im-3", "property": "magnetic ground state among collinear orders", "method": {"name": "r²SCAN", "program": "dft", "known_error": "On metals of V to Ni other than oxides and halides in our tests, it told rightly whether a magnet has a net moment or is an antiferromagnet in 82 of 96, made strong magnets' net moments 14% too large on average, and gave moments to 13 of 22 that have no magnetic order. Its competing phases and elements may have used one too. Put on one zero, their energies agreed within 0.13 meV per atom in nine of ten, but about one magnetic run in fifty ended in another state."}, "notes": ["The moments are spins alone, and a site's is that within a sphere whose radius is about 0.4 of its atom's shortest bond.", "The values with spin–orbit coupling rest on a further run, with no atom moved and the spins started along c. All the others leave it out.", "r²SCAN puts the magnetic metals Cr, Fe and Co too low in energy beside many of their compounds, so one that has been made can seem unstable, most of all where that element is among its competing phases.", "r²SCAN can give a metal moments that are too large, or that the real one lacks, and can choose the wrong order."], "caution": "Some of these results are doubtful; see the notes after them.", "values": {"magnetic_order": "antiferromagnetic", "kind_of_order_is_decided_in_this_method": true, "net_moment_μB_per_formula_unit": 0.0, "site_moments_μB": {"Fe": [1.45, -1.45]}, "with_spin_orbit": {"sizes_of_spin_moments_μB": {"Fe": 1.46}}, "without_it_on_the_same_k_points": {"sizes_of_spin_moments_μB": {"Fe": 1.45}}, "list_of_orders": [{"order": "the ground state's order (spins opposed in all of the Fe–Fe pairs at 4.58 Å)", "energy_meV_per_magnetic_atom": -38}, {"order": "spins opposed in 2/3 of the Fe–Fe pairs at 4.58 Å", "energy_meV_per_magnetic_atom": -18.1}, {"order": "spins opposed in half of the Fe–Fe pairs at 4.58 Å", "energy_meV_per_magnetic_atom": -16.6}, {"order": "spins opposed in 1/3 of the Fe–Fe pairs at 4.58 Å", "energy_meV_per_magnetic_atom": -8.5}, {"order": "parallel spins (0.9 μB on Fe)", "energy_meV_per_magnetic_atom": 0}]}, "structure": {"cell": {"a": 9.199}, "sites": [["Ca", "2a", 0, 0, 0], ["Fe", "8c", 0.25, 0.25, 0.25], ["Sb", "24g", 0, 0.1598, 0.3364]], "relaxed_in": "r²SCAN", "starting_structure": "a calculated one from the Materials Project"}, "measured": ["Measurements find no magnetic order, down to 2 K, by magnetisation measurements (Leithe-Jasper et al., Physical Review Letters, 2003)."], "ground_state": {"method": "r²SCAN", "program": "dft", "energy_above_hull_meV_per_atom": 47}, "notes_on_the_results": {"notes": ["By their coarse meshes of k-points, the list's energies can be several meV off.", "Spins are opposed in all of the Fe–Fe pairs at 4.60 Å and in none at 6.50 Å. The spins form alternating (111) layers, 2.7 Å apart.", "This is the lowest state found from 11 collinear starts. The list's distances and energies, per Fe, are from rougher runs with fewer k-points, on the structure relaxed from parallel spins. With the two compared states relaxed and with the full k-points, this state lies 46 meV per Fe below parallel spins. The list leaves out the state without moments, which lies at +136."]}}